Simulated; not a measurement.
{"formula": "Rb2YPuSe4", "space_group": "P2/m", "property": "Bader charges", "method": {"name": "r²SCAN+rVV10, with Bader's analysis of the density", "program": "our DFT code", "known_error": "In our tests on over 100 crystals, our DFT code's and VASP's mean charges of an element differed by 0.01 e in the median, and by about 0.3 e at most, in perchlorates, where our DFT code's match a calculation with all the electrons."}, "notes": ["A Bader charge is not an oxidation state: in a salt it's usually smaller, and in an alloy it also counts how the atoms share the space.", "Our own script averages the atoms' charges, and gives any maximum of the density on a bond between two like atoms of a non-metal or metalloid to those atoms.", "The values leave out spin–orbit coupling.", "The remaining notes are on the crystal's structure and ground state.", "A partly filled 5f shell has several states in r²SCAN, and a calculation can end in one that is up to 0.1 eV per atom above the lowest, with another gap and another ranking of the magnetic orders.", "r²SCAN puts the filled 5f levels of plutonium too high and the empty ones too low, so the real gap may be much wider than r²SCAN's.", "r²SCAN+rVV10 can choose the wrong magnetic order, or give one to a crystal that really has none."], "caution": "The crystal's structure or ground state is in some doubt; see the notes after the results.", "values": {"mean_charges_e": {"Rb": 0.79, "Y": 1.98, "Pu": 1.75, "Se": -1.33}, "mean_basin_volumes_Å3": {"Rb": 28.4, "Y": 15.6, "Pu": 21.8, "Se": 38.4}}, "structure": {"cell": {"a": 7.361, "b": 4.277, "c": 8.246, "beta": 107.38}, "sites": [["Rb", "1a", 0, 0, 0], ["Rb", "1e", 0.5, 0.5, 0], ["Y", "1f", 0, 0.5, 0.5], ["Pu", "1g", 0.5, 0, 0.5], ["Se", "2m", 0.2282, 0, 0.6981], ["Se", "2n", 0.2623, 0.5, 0.3009]], "relaxed_in": "r²SCAN+rVV10", "starting_structure": "a calculated one from the Alexandria database"}, "ground_state": {"method": "r²SCAN+rVV10", "program": "our DFT code", "energy_above_hull_meV_per_atom": 1, "magnetic_order": "ferromagnetic", "kind_of_order_is_decided_in_this_method": false}, "notes_on_the_results": {"notes": ["The remaining notes are on the crystal's structure and ground state.", "The ground state's moments on plutonium are the spins alone, without the orbital moments that spin–orbit coupling brings. The real moments on plutonium, and their order, may be quite different, or they may vanish.", "The magnetic order is undecided, since the lowest states are too close to rank with confidence.", "The gap depends on the order: in r²SCAN+rVV10 and on the same k-points, another state, with opposed spins and no net moment, has a gap that is 0.35 eV wider."]}, "run_times": {"this_property": ["Our DFT code, r²SCAN+rVV10 single point with Bader charges (8 atoms, 168 k-points, spin-polarised): 71 s on 16 vCPUs (Intel Xeon)."]}}